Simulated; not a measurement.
{"formula": "Rb2Li3I5", "space_group": "C2/m", "property": "relaxed structure and formation energy", "method": {"name": "r²SCAN+rVV10", "program": "our DFT code"}, "notes": ["A learned potential took the relaxation's first steps, and DFT finished it. No distortion of lower symmetry was looked for, except any that an order of spins or orbitals brings, so the crystal may be unstable against one.", "The values with spin–orbit coupling rest on a further run, with no atom moved. All the others leave it out. In our tests on six compounds, our DFT code and VASP differed by 0.01 eV per atom on average in the coupling's effect on the formation energy.", "The hull is built from a list of measured and predicted phases of these elements, in the same method. Most of those were relaxed by a learned potential and then loosely by DFT, which in a few left the potential's cell as it was.", "A label such as Li1 counts that element's sites, in the structure's order.", "The formation energy is relative to bcc Rb, bcc Li and solid I₂.", "Our list of phases has no other structure of this formula, so none was compared.", "The gap of a halide in r²SCAN+rVV10 is typically 25 to 35% too narrow, by our tests.", "With spin–orbit coupling a gap in r²SCAN+rVV10 is usually too narrow, so it needn't be nearer the real one than the gap without."], "values": {"formation_energy_eV_per_atom": -1.511, "energy_above_hull_meV_per_atom": 1, "cohesive_energy_eV_per_atom": 2.89, "band_gap_eV": 4.59, "gap_is_direct": true, "least_direct_gap_eV": 4.59, "density_g_per_cm3": 3.88, "volume_Å3_per_atom": 35.41, "magnetic_order": "none", "formation_energy_with_spin_orbit_eV_per_atom": -1.496, "band_gap_with_spin_orbit_eV": 4.33, "least_direct_gap_with_spin_orbit_eV": 4.33, "dimensions_of_bonding": 3, "is_polar": false, "nearest_neighbours_Å": {"Li–I": 2.72, "Rb–I": 3.65}, "neighbours": {"Rb": "8 I (7 at 3.65 to 3.74 and 1 at 4.45 Å) and 3 Li (2 at 4.30 and 1 at 4.31 Å) [1 more I at 5.08 Å]", "Li1": "6 I (4 at 3.10 and 2 at 3.12 Å) [LiI₆ octahedron, angles 84 to 96°]", "Li2": "4 I (1 at 2.72 and 3 at 2.73 Å) [LiI₄ tetrahedron, angles 104 to 115°]", "I1": "2 Li at 2.73 Å (180° apart) and 4 Rb at 3.65 Å", "I2": "3 Li (2 at 2.73 and 1 at 3.12 Å, the nearest two 115° apart) and 3 Rb (2 at 3.68 and 1 at 4.45 Å)", "I3": "3 Li (1 at 2.72 and 2 at 3.10 Å) and 3 Rb (1 at 3.66 and 2 at 3.74 Å)"}, "shortest_distances_of_other_pairs_Å": {"Li–Li": 3.73}, "lowest_mixture_of_other_formulas": [{"formula": "Rb2LiI3", "space_group": "Pnma", "share_of_atoms": 0.6, "formation_energy_eV_per_atom": -1.609, "structure_is_from": "Alexandria"}, {"formula": "LiI", "space_group": "Fm-3m", "share_of_atoms": 0.4, "formation_energy_eV_per_atom": -1.365, "structure_is_from": "the Materials Project"}], "energy_above_that_mixture_meV_per_atom": 1}, "structure": {"cell": {"a": 15.83, "b": 4.607, "c": 10.85, "beta": 116.51}, "sites": [["Rb", "4i", 0.1796, 0, 0.7323], ["Li", "2a", 0, 0, 0], ["Li", "4i", 0.442, 0, 0.7022], ["I", "2d", 0, 0.5, 0.5], ["I", "4i", 0.1525, 0, 0.3063], ["I", "4i", 0.3933, 0, 0.0611]], "relaxed_in": "r²SCAN+rVV10", "before_relaxation": {"source": "a calculated one from the Alexandria database", "space_group": "C2/m", "cell": {"a": 16.269, "b": 4.701, "c": 11.017, "beta": 116.08}, "sites": [["Rb", "4i", 0.1805, 0, 0.7346], ["Li", "2a", 0, 0, 0], ["Li", "4i", 0.4429, 0, 0.7037], ["I", "2d", 0, 0.5, 0.5], ["I", "4i", 0.1477, 0, 0.2973], ["I", "4i", 0.3968, 0, 0.0637]]}}, "notes_on_the_results": {"notes": ["Through its 6 I, Li1 shares edges with 6 Li. Through its 4 I, Li2 shares edges with 2 Li, and corners with 3 Li (Li–I–Li 115 to 180°). That count leaves out Rb.", "The relaxed crystal is itself among the listed phases, one built by analogy.", "No moments survive from a start with parallel spins.", "The band gap is direct, at Γ."], "on_the_method": {"known_error": "On compounds with a large volume per atom in our tests, it missed measured formation enthalpies by 0.06 eV per atom and volumes by 1.7% on average. Its competing phases and elements may have used any of our builds. Put on one zero, their energies agreed within 0.13 meV per atom in nine of ten, but about one magnetic run in fifty ended in another state."}}, "run_times": {"relaxation_and_ground_state": ["The learned potential PET-MAD, first guess at the structure, which DFT may not use (10 atoms): 14 s on 4 vCPUs (AMD EPYC).", "Our DFT code, r²SCAN+rVV10 single point, 2 runs (10 atoms): 10 s (24 k-points) and 22 s (30 k-points, spin-polarised) on 4 vCPUs (Intel Xeon).", "Our DFT code, r²SCAN+rVV10 relaxation, 2 runs (10 atoms): 10 s (108 k-points, 2 steps) and 13 s (30 k-points, 6 steps) on 16 vCPUs (Intel Xeon).", "Our DFT code, r²SCAN+rVV10 single point with band energies (10 atoms, 30 k-points, bands at 63 k-points): 9 s on 16 vCPUs (Intel Xeon).", "Our DFT code, r²SCAN+rVV10 single point with band energies (10 atoms, 30 k-points, bands at 5 k-points): 15 s on 4 vCPUs (Intel Xeon).", "Our DFT code, r²SCAN+rVV10+SOC single point with band energies, 2 runs (10 atoms, 24 k-points): 13 s (bands at 11 k-points) and 13 s (with a search for the band edges over many further k-points) on 16 vCPUs (Intel Xeon).", "Together these used 20 vCPU-minutes."]}}